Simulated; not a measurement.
{"formula": "ICl", "space_group": "P2_1/c", "property": "relaxed structure and ground state", "method": {"name": "r²SCAN", "program": "ABINIT 10.8.3", "in_general": "The crystal is relaxed with density functional theory in ABINIT, a plane-wave PAW code, using r²SCAN, a meta-GGA functional, with spin. DFT starts from a learned potential's guess (PET-MAD or PET-OMat) where that lies near the starting structure, and from the starting structure too where the guess goes far. A few collinear magnetic orders are tried wherever a moment survives, and the relaxation keeps the starting symmetry unless such an order lowers it. All this is at 0 K, for perfectly ordered crystals, without zero-point energy, spin–orbit coupling, a Hubbard U or long-range dispersion forces. ABINIT's PAW files are the JTH set, which was made with PBE."}, "structure": {"cell": {"a": 12.49, "b": 4.439, "c": 11.85, "beta": 114.63}, "sites": [["I", "4e", 0.1829, 0.137, 0.1071], ["I", "4e", 0.286, 0.5805, 0.8613], ["Cl", "4e", 0.0935, 0.1683, 0.3814], ["Cl", "4e", 0.455, 0.7039, 0.3424]], "relaxed_in": "r²SCAN", "starting_structure": "a measured one from the Crystallography Open Database", "before_relaxation": {"space_group": "P2_1/c", "cell": {"a": 12.357, "b": 4.38, "c": 11.9, "beta": 117.45}, "sites": [["I", "4e", 0.179, 0.134, 0.091], ["I", "4e", 0.297, 0.632, 0.861], ["Cl", "4e", 0.084, 0.152, 0.378], ["Cl", "4e", 0.462, 0.642, 0.342]]}}, "values": {"volume_Å3_per_atom": 37.33, "density_g_per_cm3": 3.61, "formation_energy_eV_per_atom": -0.201, "band_gap_eV": 1.95, "least_direct_gap_eV": 2.06, "magnetic_order": "none"}, "measured": ["Measured at an unlisted temperature: a = 12.357 Å, b = 4.380 Å, c = 11.900 Å and β = 117.45° (Wyckoff, Crystal Structures, volume 1, 1963; COD 9008992). The relaxed volume is 4.5% larger. In the measured cell, the relaxed fractional coordinates put every atom within 0.29 Å of its measured place. One I atom's nearest Cl in the measured crystal lies at 2.44 Å, and in the relaxed one those two lie 2.58 Å apart. Either the calculation or the measurement may be at fault, since published coordinates are often much less sure than the cell."], "notes_on_the_results": {"notes": ["Relaxed ICl: space group P2_1/c, 16 atoms in the primitive cell, 37.33 Å³ per atom, 3.61 g/cm³", "Neighbours: I1 has 1 Cl at 2.58 Å and 1 I at 2.90 Å (Cl–I–I 179°). I2 has 2 Cl at 2.41 and 2.75 Å and 1 I at 2.90 Å. Cl1 has 2 I at 2.58 and 2.75 Å (102° apart). Cl2 has 1 I at 2.41 Å.", "The strongest bonds, judged by their lengths, form chains, and the shortest contact between those is Cl–Cl at 3.61 Å.", "DFT ends in this structure both from the starting structure and from a learned potential's guess.", "Formation energy: −0.201 eV per atom, from solid I₂ (space group Cmce) and Cl₂ molecules.", "Magnetism: no moments survive from a start with parallel spins.", "Band gap (r²SCAN): 1.95 eV, indirect, from the zone-boundary point k = (0.5, 0, 0) to a point near k = (0.43, 0, −0.54). At their nearest, the two edges' k-points lie 0.26 Å⁻¹ apart. The least direct gap is 2.06 eV, at a point near k = (0.54, 0, −0.3). Here k is in the reciprocal axes of the conventional cell."]}, "run_times": {"this_calculation": ["ABINIT, r²SCAN single point, 2 runs (16 atoms, spin-polarised, light settings): 5.4 min (12 k-points) and 6.8 min (15 k-points) on 16 vCPUs (Intel Xeon).", "The learned potential PET-OMat, finite-difference Hessian to precondition DFT's relaxation, 3 runs (16 atoms): 11 to 13 s each on 4 vCPUs (AMD EPYC), summing to 35 s.", "ABINIT, r²SCAN relaxation, 3 runs (16 atoms): from 33 min (8 k-points, 10 steps) to 55 min (12 k-points, 10 steps) on 16 vCPUs, summing to 2.1 h.", "ABINIT, r²SCAN single point with band energies (16 atoms, 18 k-points, bands at 110 k-points): 26 min on 16 vCPUs (AMD EPYC).", "Together these used 44 vCPU-hours."]}}